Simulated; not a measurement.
{"formula": "Ag7AuF12", "space_group": "Immm", "property": "Bader charges", "method": {"name": "r²SCAN, with Bader's analysis of the density", "program": "our DFT code", "known_error": "In our tests on over 100 crystals, our DFT code's and VASP's mean charges of an element differed by 0.01 e in the median, and by about 0.3 e at most, in perchlorates, where our DFT code's match a calculation with all the electrons."}, "notes": ["Sites are numbered by element in the order of the structure's list, and are given only where an element's atoms differ by 0.05 e or more.", "A Bader charge is not an oxidation state: in a salt it's usually smaller, and in an alloy it also counts how the atoms share the space.", "Our own script averages the atoms' charges, and gives any maximum of the density on a bond between two like atoms of a non-metal or metalloid to those atoms.", "Electrons between the atoms, as in an electride, count as an atom's unless the density has a maximum there.", "The values leave out spin–orbit coupling.", "The remaining notes are on the crystal's structure and ground state.", "Without a U, r²SCAN can turn an insulating oxide or halide with moments into a metal.", "r²SCAN can give a metal moments that are too large, or that the real one lacks, and can choose the wrong order."], "caution": "The crystal's structure or ground state is in some doubt; see the notes after the results.", "structure": {"cell": {"a": 8.261, "b": 8.308, "c": 8.991}, "sites": [["Ag", "2a", 0, 0, 0], ["Ag", "2b", 0, 0.5, 0.5], ["Ag", "2c", 0.5, 0.5, 0], ["Ag", "8k", 0.25, 0.25, 0.25], ["Au", "2d", 0.5, 0, 0.5], ["F", "8l", 0, 0.2374, 0.3406], ["F", "8m", 0.3288, 0, 0.3491], ["F", "8n", 0.1845, 0.1709, 0]], "relaxed_in": "r²SCAN", "starting_structure": "a calculated one from the Alexandria database"}, "values": {"mean_charges_e": {"Ag": 0.94, "Au": 1.46, "F": -0.67}, "charges_of_unlike_sites_e": {"Ag1": 1.15, "Ag2": 0.82, "Ag3": 0.8, "Ag4": 0.96, "F1": -0.71, "F2": -0.61, "F3": -0.69}, "mean_basin_volumes_Å3": {"Ag": 18.9, "Au": 17.6, "F": 13.2}}, "ground_state": {"method": "r²SCAN", "program": "our DFT code", "energy_above_hull_meV_per_atom": 60, "magnetic_order": "ferrimagnetic"}, "notes_on_the_results": {"notes": ["The remaining notes are on the crystal's structure and ground state.", "The crystal's relaxation moved far from the starting structure.", "The crystal's relaxation began in space group Im-3 with 20 atoms in the primitive cell, and didn't keep that symmetry."]}, "run_times": {"this_property": ["Our DFT code, r²SCAN single point with Bader charges (20 atoms, 7×7×7 k-mesh, spin-polarised): 76 s on 16 vCPUs (Intel Xeon)."]}}